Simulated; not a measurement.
{"formula": "Ag2HgSiS4", "space_group": "I-42m", "property": "point defect", "of": {"defect": "Dy on Hg's site"}, "method": {"name": "r²SCAN supercell at one k-point, searched from several starting structures in PBEsol, corrected for its size, and set against HSE06's band edges, with the 4f electrons of Dy held in the core, as many as Dy³⁺ has", "program": "VASP 6.6.1, with our DFT code for the band edges and the permittivity, and pydefect 0.10.1 for the correction", "known_error": "This sort of defect wasn't checked systematically, but donors' levels deeper than 0.1 eV were 0.4 eV from measured ones on average, and anion vacancies' 0.6 eV; any level at which the 4f shell of Dy gains or loses an electron is missing, and so is any charge that needs one; formation energies were 0.5 eV off for Schottky and Frenkel pairs, nearly all in halides, and a like calculation of neutral oxygen vacancies was 0.8 eV off."}, "notes": ["Charges from +1 to −1 were calculated, in a supercell of 48 atoms whose images lie 10.5 Å apart. There, at one mean-value k-point, away from Γ, VASP relaxed ten defect structures with PBEsol, and then, with r²SCAN, the best at each charge that the defect held. A relaxation stops, often at its first step in the second functional, once it is predicted to gain under 4 meV more in the first or 8 meV in the second, and that gain is counted. One that runs out of steps may have up to 50 meV left. The size correction (after Kumagai and Oba) uses a static permittivity of 9.4 to 15.1 by axis.", "Only the nearest neighbours are listed, so longer bonds may be left out.", "The remaining notes are on the crystal's structure and ground state.", "r²SCAN puts Cu's and Ag's filled d levels too high, so such a compound's gap is typically 0.6 to 1.1 eV too narrow, and can close."], "caution": "Some of these results are doubtful; see the notes after them.", "values": {"stable_charges": null, "transition_levels": null, "formation_energy_with_fermi_level_at_valence_band_top_eV": null, "formation_energy_with_fermi_level_in_mid_gap_eV": null}, "structure": {"cell": {"a": 5.567, "c": 11.573}, "sites": [["Ag", "4d", 0, 0.5, 0.25], ["Hg", "2a", 0, 0, 0], ["Si", "2b", 0, 0, 0.5], ["S", "8i", 0.2155, 0.2155, 0.3873]], "relaxed_in": "r²SCAN", "starting_structure": "a calculated one, made by putting other elements into a structure from the Materials Project or the Crystallography Open Database and relaxing it with the learned potential PET-OMat"}, "ground_state": {"method": "r²SCAN", "program": "our DFT code", "energy_above_hull_meV_per_atom": 10, "magnetic_order": "none"}, "notes_on_the_results": {"notes": ["The band edges are HSE06's, by our DFT code, 1.5 eV apart. Aligned by the mean electrostatic potential, HSE06's valence-band top lies 0.49 eV below r²SCAN's, and its conduction-band bottom 0.24 eV above r²SCAN's, whose gap is 0.80 eV with the supercell's settings. These values leave out spin–orbit coupling, which hardly changes the ground state's gap. Unless it is said below, a deep level stays put while those edges move, so its depth changes by that edge's shift.", "The defect's levels aren't settled, since at a charge of −1 the whole cell rearranged. Started from the same rearrangement, the perfect supercell gains nothing that matters in PBEsol, so the rearrangement is the defect's own, and reaches too far for this cell.", "The study goes on without counting those runs of the defect, so none of the numbers below is settled. That leaves no calculated state at a charge of −1, though one there may be stable. It may lie far lower, so any formation energy below may be far too high, and any charge beyond those that were calculated is a guess. As the Fermi level rises through the gap, the defect's charge goes from +1 to 0. (+1/0) is shallow: no deeper state of its electron was found, and a hydrogen-like model with a calculated band mass of 0.2 free-electron masses binds it by roughly 0.017 eV.", "At a charge of +1, it has 4 S at 2.64 Å, where Hg had 4 S at 2.59 Å.", "Formation energy, not settled: 0.90 eV with the Fermi level in mid-gap (0.14 eV at the valence-band top and 1.65 eV at the conduction-band bottom), under the conditions of growth that favour the defect most, with chemical potentials, counted from the elements at 0 K, of −5.30 eV for Dy and 0.00 eV for Hg, in equilibrium with elemental Hg, solid HgS from the Materials Project, solid Ag₄HgSi₂S₇ (structure by analogy), solid Ag₈SiS₆ from the Materials Project and solid Dy₄Si₃S₁₂ from the Materials Project. These energies put the crystal 2 meV per atom above its competing phases of other formulas, which is within the functional's error, so it is taken as level with them, which narrows the chemical potentials' range or fixes them.", "At a charge of −1 at least one starting structure didn't settle, or rearranged the whole cell, and is left out. The 4f electrons of Dy are held in the core, so any band edge, level or trapping that they would bring is left out. At a charge of −1 the extra electrons spread widely from each of the search's usual starting structures that settled in PBEsol, whose conduction band lies too low. So four distorted starting structures were relaxed again at a k-point where that band lies 0.27 eV higher. The lowest structure that kept those electrons localised is the best at that charge back at the usual k-point, but its distortion reaches too far for this cell. A DX centre isn't ruled out.", "These further numbers aren't settled. A state at a charge of −1 isn't counted, since the whole cell rearranged. If it is counted, then by r²SCAN's own states, at +1 and −1, (+1/−1) lies 0.32 eV below the conduction-band bottom.", "The remaining notes are on the crystal's structure and ground state.", "The crystal lies 10 meV per atom above another structure of this formula, one built by analogy with a form of Cu₂HgSiS₄, in space group Pmn2_1."]}, "run_times": {"this_property": ["Our DFT code, HSE06 single point with band energies (8 atoms, 75 k-points, bands at 3 k-points): 37 s on 16 vCPUs (AMD EPYC).", "Our DFT code, r²SCAN single point with band energies (8 atoms, 147 k-points, bands at 4 k-points): 7 s on 4 vCPUs (AMD EPYC).", "Our DFT code, r²SCAN DFPT Γ-point phonons, permittivity and Born charges with their ground state (8 atoms, 147 k-points, 8×8×8 k-mesh for the density and further k-points of its own for the field's response): 43 s on 16 vCPUs (AMD EPYC).", "Our DFT code, r²SCAN DFPT Γ-point phonons with their ground state (8 atoms, 600 k-points): 47 s on 16 vCPUs (AMD EPYC).", "pydefect, finite-size charge corrections, 11 runs: 2 to 4 s each on 4 vCPUs (AMD EPYC), summing to 26 s.", "Its runs, timed or not, include those on the perfect crystal, and any on an element, but not those behind its hull of competing phases."]}}